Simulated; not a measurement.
{"property": "how strain changes a point defect's energies", "host": "rock-salt TiC", "formula": "TiC", "defect": "Li on a site of Ti", "symbol": "Li_Ti", "method": "Plane-wave PAW DFT in our DFT code, in a supercell of 128 sites with 6×6×6 k-points, Methfessel–Paxton smearing of 0.2 eV and the defect's own symmetry, at 0 K and without vibrations, dispersion or spin–orbit coupling. It started on that site and was rattled and relaxed, and no other site was searched. PBEsol relaxed the atoms to 0.005 eV/Å without strain, and to 0.01 at each strain of the series. r²SCAN and RPBE each moved the atoms again, without strain. Each method has its own lattice and elastic constants, and its cutoff's middle is 390 eV in PBEsol, 450 eV in r²SCAN and 390 eV in RPBE. Each relaxed cell was searched for lower electronic states of that symmetry. A strained one starts from the unstrained structure and magnetic order, so another form may come lower under strain. Dipoles come from the stress less the perfect supercell's, averaged over the defect's own symmetry.", "known_error": "On about 4×4×4 k-points the main method (PBEsol, or RPBE in Fe, Co and Ni) missed 63 measured volumes of solutes and vacancies in elemental metals by just over 25% of their mean size on average, with every clear sign right, which narrowly fails a mark that was set beforehand. It was worst in iron and for both vacancies that were checked, whose contractions came out about twice the measured ones. No compound was checked. The series' departures from straight lines depend on the k-mesh, and are unsure.", "definitions": "Strain and stress are positive in tension. The conventional cell's a lies along x and its b in the plane of x and y, and tensors are listed as xx, yy, zz, yz, xz and xy. The elastic dipole is minus the formation energy's slope in the strain, with the atoms' chemical potentials fixed. The relaxation volume is that energy's slope in the pressure, where 1 Å³ is 6.24 meV/GPa. It's the crystal's change of volume at a fixed number of sites. An atom's listed neighbours are only its nearest, and may leave out bonds that are over about a tenth longer. Under biaxial strain the crystal is a film on the named plane with a free face, and under uniaxial stress a bar along the named direction with free sides, both by linear elasticity.", "notes": [], "host_crystal": {"space_group": "Fm-3m", "a_b_c_Å": {"PBEsol": [4.293, 4.293, 4.293], "r²SCAN": [4.327, 4.327, 4.327], "RPBE": [4.359, 4.359, 4.359]}, "volume_per_atom_Å3": {"PBEsol": 9.89, "r²SCAN": 10.13, "RPBE": 10.36}, "bulk_modulus_GPa": {"PBEsol": 268, "r²SCAN": 263, "RPBE": 238}, "elastic_constants_in_PBEsol_GPa": {"C11": 556, "C12": 124, "C44": 173}}, "structure_in_PBEsol": {"point_group_within_0.04_Å": "m-3m", "in_words": "One Li has 6 C at 2.21 Å, and lies on a site of Ti, which in the perfect crystal has 6 neighbours at a mean 2.15 Å.", "nearest_atoms_Å": ["Li 0.00 0.00 0.00", "C 2.21 0.00 0.00", "C 0.00 0.00 -2.21", "C 0.00 0.00 2.21", "C 0.00 -2.21 0.00", "C 0.00 2.21 0.00", "C -2.21 0.00 0.00"]}, "Bader_charges_and_volumes_in_PBEsol": "Li +0.85 e and 2.8 Å³; the perfect host's C -1.66 e and 11.8 Å³; the perfect host's Ti +1.66 e and 8.0 Å³", "elastic_dipole_eV": {"PBEsol": [0.9, 0.9, 0.9, 0.0, 0.0, 0.0], "r²SCAN": [1.4, 1.4, 1.4, 0.0, 0.0, 0.0], "RPBE": [1.4, 1.4, 1.4, 0.0, 0.0, 0.0]}, "relaxation_volume_Å3": {"PBEsol": 0.6, "r²SCAN": 0.9, "RPBE": 1.0}, "slopes_of_the_formation_energy": {"meV_per_%_of_biaxial_strain": {"(0 0 1)": {"PBEsol": -15, "r²SCAN": -21, "RPBE": -21}}, "meV_per_%_of_strain_under_uniaxial_stress": {"[1 0 0]": {"PBEsol": -6, "r²SCAN": -9, "RPBE": -9}}}, "agreement_of_the_methods": "Each of the defect's volumes and slopes has 3 methods. Of the 3 that aren't close to zero, they agree on every sign, and their range is a median 31% of the largest size. With PBEsol in VASP at 600 eV, on the same lattice, elastic constants and k-points, the relaxation volume of the defect is 0.6 Å³ against 0.6, which differs by 1% of the host's volume per atom. Its dipole's components change by up to 0.1 eV and its principal values by 0.1, of at most 0.9.", "series_in_PBEsol": {"hydrostatic_pressure": {"volume_change_%": [-1.5, 0.0, 1.5], "pressure_GPa": [4.15, 0.0, -3.89], "defect": {"change_in_formation_energy_meV": [10, 0, -18], "mean_distance_from_Li_to_its_6_nearest_C_Å": [2.195, 2.211, 2.227]}}, "biaxial_strain_on_(0 0 1)": {"strain_%": [-2.0, -1.0, 0.0, 1.0, 2.0], "stress_GPa": [-14.02, -6.61, 0.0, 5.9, 11.16], "volume_change_per_unit_strain": 1.55, "defect": {"change_in_formation_energy_meV": [-30, 1, 0, -27, -78], "mean_distance_from_Li_to_its_6_nearest_C_Å": [2.178, 2.194, 2.211, 2.227, 2.243]}}, "uniaxial_stress_along_[1 0 0]": {"strain_%": [-1.0, 0.0, 1.0], "stress_GPa": [-5.38, 0.0, 4.84], "volume_change_per_unit_strain": 0.64, "defect": {"change_in_formation_energy_meV": [-1, 0, -13], "mean_distance_from_Li_to_its_6_nearest_C_Å": [2.204, 2.211, 2.217]}}}, "run_times": ["PBEsol relaxation, in our DFT code (128 atoms): 30 s on 32 vCPUs (AMD EPYC).", "PBEsol relaxation and search for lower states of the perfect supercell, in our DFT code (128 atoms): 54 s on 32 vCPUs (AMD EPYC).", "PBEsol relaxation and search for lower states, in our DFT code (128 atoms): 175 s on 32 vCPUs (Intel Xeon).", "PBEsol relaxations and searches for lower states under strain of the perfect supercell, in our DFT code, 3 runs (128 atoms): 163 to 793 s each on 32 vCPUs (AMD EPYC).", "PBEsol relaxations and searches for lower states under strain, in our DFT code, 3 runs (128 atoms): 300 to 837 s each on 32 vCPUs (AMD EPYC, Intel Xeon).", "r²SCAN relaxation and search for lower states of the perfect supercell, in our DFT code (128 atoms): 128 s on 32 vCPUs (AMD EPYC).", "r²SCAN relaxation and search for lower states, in our DFT code (128 atoms): 390 s on 32 vCPUs (Intel Xeon).", "RPBE relaxation and search for lower states of the perfect supercell, in our DFT code (128 atoms): 79 s on 32 vCPUs (AMD EPYC).", "RPBE relaxation and search for lower states, in our DFT code (128 atoms): 298 s on 32 vCPUs (Intel Xeon)."]}